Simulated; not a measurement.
{"material": "amorphous SiO₂/largely crystalline HfO₂ with an oxide layer of 75% Ge and 25% Ce", "family": "dipole layers between amorphous silica and largely crystalline hafnia", "design": {"dopant": "Ge", "codopant": "Ce", "share": 25}, "added_cations_1e14_per_cm2": {"Ce": 1.81, "Ge": 5.44}, "method": "Learned potentials made this structure. NEP89 quenched the two films, and PET-MAD relaxed them, and then, with every mass set to 25 u, melted the middle of the stack at 5000 K, held it at 3200 K for 4.5 ps, cooled it to 1400 K in 9 ps and then to 100 K, and relaxed it. r²SCAN at 500 eV (PAW, Γ point, dipole correction) then relaxed it for up to 12 steps, towards 0.12 eV/Å. Atoms tagged 0 stayed where the potentials put them, and those tagged 2 moved as one body. The undoped stacks' and crystalline oxides' values were calculated beforehand in the DFT code, with the same PAW files. A threshold shift is the vacuum step of a blank, which is the same stack with a layer of HfO₂, less this stack's.", "check_against_measurements": "This method missed its check: for six elements, differences between mean shifts were 0.32 V off, where 0.25 was allowed and predicting no change gives 0.44. That supports a large change's direction, and not its size. The other quantities are unchecked. No measured shift was compared for Ce. No measured shift was compared for Ge.", "limits": "There is no silicon channel, gate metal or fixed charge, and the layer was put at the interface by hand. The potentials have no explicit long-range electrostatics. PET-MAD's energies favour large dipoles more than r²SCAN's do, so it probably exaggerates differences between layers. The slab's free faces can set its gap. The melt's height is fixed by an assumed volume for each oxide, which the added thickness mostly repeats.", "note": "This is one small glass. Its step scatters from glass to glass by 0.6 to 1.2 V, depending on the layer, so only the mean of many is a prediction. A state's shares are as the DFT code divides it among the atoms, and another division would give other shares.", "zero_of_the_shifts": "The blank only adds HfO₂ to HfO₂, which should shift nothing, yet its vacuum step lies 0.26 ± 0.05 V from that of the stack with no layer, for an unknown cause. So the zero of these shifts is unsure by about that much, and those from the blank were mostly more negative than the measured ones.", "threshold_shift_of_all_cells_V": {"mean": -0.281, "standard_error": 0.07, "cells": 121, "mean_from_the_stack_with_no_layer": -0.006}, "r2SCAN": {"vacuum_step_hafnia_less_silica_eV": -1.908, "slab_gap_eV": 2.244, "highest_filled_state_shares": {"O": 0.91, "Si": 0.01, "Hf": 0.01, "Ge": 0.01, "Ce": 0.06}, "lowest_empty_state_shares": {"O": 0.04, "Si": 0.0, "Hf": 0.0, "Ge": 0.0, "Ce": 0.96}, "threshold_shift_V": 0.618, "largest_force_left_eV_per_angstrom": 0.11, "dopants": {"Ce": {"effective_coordination_number": 4.04, "oxygen_bond_angstrom": 2.139, "share_of_its_oxygens_on_Si": 0.33, "share_of_its_oxygens_on_Hf": 0.44}, "Ge": {"effective_coordination_number": 3.95, "oxygen_bond_angstrom": 1.75, "share_of_its_oxygens_on_Si": 0.35, "share_of_its_oxygens_on_Hf": 0.4}}, "Si_O_Si_bridges": 43, "oxygens_on_one_Si": 10, "O_O_bonds": 0}, "structure_from_the_learned_potentials": {"cell_angstrom": [10.5, 10.5, 29.0], "elements": "O O O Si O Si Si Si Si O O O Si O O Si O O Si O Si O O Si O Si O Si O Si O O O O O Si O O Si O Si O O O O O O Si O O O O O O O Si O Si Si Si Si O Si O O O O O Si O O O O Hf O Hf Hf O O O O O O O O O Hf Hf O O O Hf O Hf O O O O Hf O Hf O O O Hf O Hf Hf O O O O Hf Hf Hf O Hf Hf O Hf O O O Hf Hf Hf O O O Hf O Hf O O O O O O O O Hf O O O Ge O O O Ge O O O Ge Ge Ce Ge O O Ce O O O O Ge O O O O", "tags": "101001111001011111000011000010001111110101010010000100011110101101010100221221221222211121211122222122112111212212211112111122121221112121111222111111111111111111111111", "positions_angstrom": [[1.989, 7.516, 10.48], [8.64, 5.703, 7.444], [1.933, 9.75, 9.096], [5.654, 4.928, 6.634], [6.681, 10.021, 8.743], [6.11, 0.989, 9.008], [9.553, 4.909, 10.711], [1.137, 7.003, 11.764], [1.399, 4.647, 9.104], [6.353, 4.644, 8.08], [8.553, 8.902, 7.325], [9.249, 4.151, 12.109], [1.719, 0.686, 8.425], [7.63, 0.49, 12.054], [6.66, 6.406, 11.734], [8.382, 0.924, 10.684], [4.893, 0.642, 10.015], [9.648, 1.763, 11.142], [2.967, 1.622, 5.855], [2.766, 3.223, 5.544], [8.082, 9.222, 8.823], [2.188, 3.916, 7.913], [7.8, 7.858, 9.695], [10.065, 2.742, 12.355], [8.873, 7.211, 5.296], [7.969, 4.474, 8.29], [9.904, 9.843, 5.284], [2.728, 4.519, 6.498], [4.688, 6.36, 13.509], [0.227, 0.651, 5.825], [0.451, 7.987, 6.666], [4.494, 1.259, 5.362], [8.081, 4.998, 16.208], [8.988, 10.211, 9.753], [8.195, 4.838, 9.841], [2.688, 8.34, 9.275], [1.66, 1.743, 9.688], [2.006, 5.951, 12.643], [8.563, 2.838, 5.902], [1.117, 3.005, 12.124], [8.208, 5.837, 5.873], [7.298, 1.783, 9.798], [2.876, 1.287, 7.45], [2.454, 4.26, 10.309], [8.455, 3.114, 7.516], [5.592, 3.574, 5.768], [10.298, 6.289, 11.132], [9.53, 8.482, 6.112], [0.432, 0.506, 7.441], [6.58, 5.996, 5.826], [1.726, 0.815, 5.163], [0.714, 8.208, 12.735], [4.114, 5.325, 6.759], [0.811, 6.047, 8.452], [7.326, 1.817, 5.487], [7.184, 7.847, 11.212], [6.022, 8.962, 11.314], [2.155, 2.747, 10.9], [4.723, 9.666, 10.715], [1.43, 6.865, 7.2], [7.916, 9.783, 13.135], [1.761, 5.754, 6.049], [6.239, 5.922, 13.247], [0.025, 4.045, 9.713], [8.563, 4.352, 5.217], [4.042, 0.922, 14.214], [5.712, 1.647, 7.601], [4.224, 8.602, 9.611], [5.797, 2.002, 6.03], [6.5, 4.352, 13.498], [2.737, 7.598, 7.83], [9.898, 2.016, 5.521], [8.202, 3.068, 22.023], [9.676, 10.067, 23.408], [1.617, 8.383, 20.052], [9.678, 3.067, 23.408], [1.839, 8.317, 22.305], [6.954, 4.751, 20.188], [0.472, 4.815, 23.776], [2.952, 6.567, 22.02], [9.26, 6.237, 18.656], [5.673, 6.569, 21.826], [8.531, 1.318, 23.836], [3.28, 4.817, 23.834], [8.2, 6.57, 22.024], [1.208, 4.863, 20.128], [5.631, 3.098, 19.743], [2.86, 8.451, 17.678], [0.471, 8.318, 23.778], [9.322, 3.404, 18.611], [5.672, 10.067, 21.827], [5.614, 10.241, 19.674], [4.4, 4.588, 19.513], [0.479, 6.713, 19.657], [0.425, 3.066, 21.82], [5.72, 1.317, 23.783], [2.954, 3.067, 22.02], [8.531, 8.319, 23.837], [4.426, 3.066, 23.41], [4.408, 1.514, 19.864], [7.089, 1.318, 22.312], [3.278, 1.318, 23.833], [3.195, 4.193, 14.652], [1.623, 1.225, 20.216], [7.091, 4.818, 22.31], [1.306, 10.314, 17.884], [5.31, 6.33, 19.684], [0.105, 9.98, 19.734], [0.423, 10.066, 21.821], [2.418, 6.822, 15.298], [0.423, 6.568, 21.821], [8.532, 4.82, 23.836], [8.122, 8.029, 18.608], [7.087, 8.319, 22.313], [1.841, 4.816, 22.305], [9.434, 1.255, 16.701], [2.404, 3.136, 16.144], [2.925, 1.172, 18.581], [9.66, 1.292, 19.836], [4.423, 10.067, 23.411], [3.388, 2.089, 11.709], [6.814, 2.997, 18.116], [10.041, 6.648, 15.095], [7.908, 4.757, 18.242], [1.84, 1.318, 22.304], [9.676, 6.568, 23.408], [9.589, 8.203, 20.097], [5.72, 4.817, 23.78], [1.704, 2.755, 18.149], [4.424, 6.566, 23.41], [5.675, 3.066, 21.826], [8.231, 1.318, 18.345], [8.149, 7.994, 16.618], [6.948, 1.295, 20.188], [3.278, 8.317, 23.832], [6.592, 8.394, 20.042], [0.471, 1.318, 23.776], [6.731, 1.819, 15.569], [3.857, 1.906, 16.983], [1.036, 4.608, 16.46], [0.438, 2.981, 19.672], [2.951, 10.068, 22.021], [8.2, 10.068, 22.024], [5.719, 8.317, 23.785], [8.334, 6.664, 15.554], [3.8, 9.817, 18.864], [6.665, 6.448, 18.251], [1.409, 0.407, 12.988], [0.93, 6.275, 16.096], [9.005, 9.868, 18.441], [1.119, 7.198, 17.637], [6.534, 0.015, 17.944], [3.115, 5.794, 13.994], [0.421, 0.438, 16.346], [7.834, 3.169, 14.669], [0.482, 9.616, 13.692], [6.725, 9.737, 14.208], [7.207, 6.772, 14.256], [5.375, 0.098, 15.654], [0.791, 9.461, 15.443], [1.376, 1.636, 15.536], [3.901, 7.166, 18.654], [3.97, 9.091, 16.239], [3.13, 0.72, 12.78], [9.332, 10.108, 13.855], [9.593, 2.346, 13.826], [8.251, 8.432, 12.28], [3.646, 9.8, 11.899]]}, "structure_after_r2SCAN": {"cell_angstrom": [10.5, 10.5, 29.0], "elements": "O O O Si O Si Si Si Si O O O Si O O Si O O Si O Si O O Si O Si O Si O Si O O O O O Si O O Si O Si O O O O O O Si O O O O O O O Si O Si Si Si Si O Si O O O O O Si O O O O Hf O Hf Hf O O O O O O O O O Hf Hf O O O Hf O Hf O O O O Hf O Hf O O O Hf O Hf Hf O O O O Hf Hf Hf O Hf Hf O Hf O O O Hf Hf Hf O O O Hf O Hf O O O O O O O O Hf O O O Ge O O O Ge O O O Ge Ge Ce Ge O O Ce O O O O Ge O O O O", "tags": "101001111001011111000011000010001111110101010010000100011110101101010100221221221222211121211122222122112111212212211112111122121221112121111222111111111111111111111111", "positions_angstrom": [[1.986, 7.507, 10.465], [8.64, 5.703, 7.444], [1.948, 9.756, 9.102], [5.654, 4.928, 6.634], [6.681, 10.021, 8.743], [6.113, 0.993, 9.004], [9.559, 4.897, 10.711], [1.158, 6.988, 11.757], [1.397, 4.648, 9.097], [6.353, 4.644, 8.08], [8.553, 8.902, 7.325], [9.258, 4.116, 12.105], [1.719, 0.686, 8.425], [7.675, 0.523, 12.056], [6.682, 6.452, 11.739], [8.404, 0.934, 10.664], [4.891, 0.643, 10.002], [9.683, 1.764, 11.107], [2.967, 1.622, 5.855], [2.766, 3.223, 5.544], [8.082, 9.222, 8.823], [2.188, 3.916, 7.913], [7.816, 7.864, 9.698], [10.105, 2.72, 12.333], [8.873, 7.211, 5.296], [7.969, 4.474, 8.29], [9.904, 9.843, 5.284], [2.728, 4.519, 6.498], [4.728, 6.436, 13.534], [0.227, 0.651, 5.825], [0.451, 7.987, 6.666], [4.494, 1.259, 5.362], [8.151, 5.017, 16.166], [8.995, 10.214, 9.741], [8.2, 4.831, 9.845], [2.691, 8.338, 9.274], [1.664, 1.75, 9.682], [2.054, 5.952, 12.629], [8.563, 2.838, 5.902], [1.149, 3.015, 12.109], [8.208, 5.837, 5.873], [7.303, 1.783, 9.796], [2.876, 1.287, 7.45], [2.457, 4.279, 10.299], [8.455, 3.114, 7.516], [5.592, 3.574, 5.768], [10.31, 6.264, 11.155], [9.53, 8.482, 6.112], [0.432, 0.506, 7.441], [6.58, 5.996, 5.826], [1.726, 0.815, 5.163], [0.73, 8.195, 12.72], [4.114, 5.325, 6.759], [0.811, 6.047, 8.452], [7.326, 1.817, 5.487], [7.207, 7.884, 11.212], [6.052, 9.003, 11.305], [2.183, 2.76, 10.878], [4.732, 9.674, 10.71], [1.43, 6.865, 7.2], [7.962, 9.82, 13.137], [1.761, 5.754, 6.049], [6.266, 5.989, 13.251], [0.026, 4.041, 9.707], [8.563, 4.352, 5.217], [4.044, 1.003, 14.208], [5.712, 1.647, 7.601], [4.225, 8.594, 9.63], [5.797, 2.002, 6.03], [6.508, 4.417, 13.485], [2.737, 7.598, 7.83], [9.898, 2.016, 5.521], [8.273, 3.076, 21.984], [9.747, 10.075, 23.369], [1.695, 8.392, 20.003], [9.749, 3.075, 23.369], [1.91, 8.325, 22.266], [7.034, 4.754, 20.148], [0.543, 4.823, 23.736], [3.023, 6.575, 21.981], [9.343, 6.195, 18.667], [5.744, 6.577, 21.787], [8.602, 1.326, 23.797], [3.35, 4.825, 23.795], [8.271, 6.578, 21.985], [1.286, 4.86, 20.1], [5.698, 3.115, 19.705], [2.914, 8.463, 17.665], [0.542, 8.326, 23.74], [9.396, 3.387, 18.544], [5.743, 10.075, 21.788], [5.675, 10.255, 19.628], [4.482, 4.612, 19.479], [0.567, 6.705, 19.619], [0.496, 3.074, 21.781], [5.791, 1.325, 23.744], [3.025, 3.075, 21.981], [8.602, 8.327, 23.798], [4.497, 3.074, 23.371], [4.475, 1.532, 19.815], [7.16, 1.326, 22.273], [3.349, 1.326, 23.794], [3.264, 4.22, 14.637], [1.694, 1.244, 20.176], [7.162, 4.826, 22.271], [1.354, 10.311, 17.854], [5.396, 6.348, 19.636], [0.159, 9.989, 19.708], [0.494, 10.074, 21.782], [2.477, 6.848, 15.271], [0.494, 6.576, 21.782], [8.603, 4.828, 23.796], [8.209, 8.001, 18.604], [7.158, 8.327, 22.274], [1.912, 4.824, 22.266], [9.479, 1.184, 16.679], [2.462, 3.134, 16.105], [2.989, 1.173, 18.548], [9.739, 1.31, 19.8], [4.494, 10.075, 23.372], [3.42, 2.108, 11.684], [6.876, 3.011, 18.077], [10.113, 6.63, 15.032], [7.984, 4.749, 18.188], [1.911, 1.326, 22.265], [9.747, 6.576, 23.369], [9.682, 8.188, 20.067], [5.791, 4.824, 23.741], [1.777, 2.767, 18.107], [4.494, 6.574, 23.371], [5.746, 3.074, 21.787], [8.296, 1.341, 18.316], [8.312, 7.986, 16.622], [7.017, 1.304, 20.155], [3.349, 8.325, 23.793], [6.656, 8.398, 20.006], [0.542, 1.326, 23.737], [6.785, 1.897, 15.522], [3.923, 1.923, 16.957], [1.101, 4.614, 16.42], [0.511, 2.989, 19.621], [3.022, 10.076, 21.982], [8.271, 10.076, 21.985], [5.79, 8.325, 23.746], [8.42, 6.678, 15.52], [3.85, 9.822, 18.864], [6.751, 6.448, 18.211], [1.436, 0.408, 12.951], [0.995, 6.281, 16.056], [8.998, 9.878, 18.497], [1.179, 7.196, 17.601], [6.548, 0.081, 17.894], [3.166, 5.816, 13.974], [0.482, 0.416, 16.308], [7.88, 3.212, 14.569], [0.53, 9.609, 13.662], [6.777, 9.79, 14.211], [7.25, 6.815, 14.266], [5.409, 0.18, 15.644], [0.862, 9.445, 15.405], [1.416, 1.64, 15.515], [3.999, 7.179, 18.598], [3.99, 9.173, 16.245], [3.154, 0.748, 12.763], [9.385, 10.105, 13.857], [9.649, 2.319, 13.808], [8.278, 8.47, 12.272], [3.681, 9.812, 11.918]]}, "run_times": ["melt and quench of 2 cells with the learned potential PET-MAD, 64 runs (168 atoms): 2,099 to 6,248 s each on 4 vCPUs (AMD EPYC, Intel Xeon).", "r²SCAN relaxation, 127 runs (168 atoms): 336 to 10,335 s each on 16 vCPUs (AMD EPYC, Intel Xeon).", "HSE06 single point, 4 runs (168 atoms): 605 to 1,280 s each on 16 vCPUs (AMD EPYC, Intel Xeon)."]}